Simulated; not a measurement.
{"material": "amorphous ZrO₂ on monolayer MoS₂", "family": "amorphous insulators on monolayer channels", "design": {"channel": "MoS2", "host": "Zr", "guest": null, "share": 0.4, "nitrogen": 0}, "what": "one periodic stack of amorphous ZrO₂ and monolayer MoS₂, with two interfaces", "formula": "Mo12Zr37H8O78S24", "method": "A stack is periodic, with one perfect trigonal prismatic sheet of 12 formula units between the two faces of a film of the insulator. The film was melted and quenched alone by the learned potential PET-MAD, with every mass set to 25 u, and four hydrogens on each face, which extra anions balance (two H₂O in an oxide). Restraints kept it within 21 Å, the anions apart, and each hydrogen on an anion near its face. That potential, with D3's dispersion, laid the sheet on the film and set the stack's height. Then r²SCAN+rVV10 relaxed its atoms for up to about eight steps at Γ, and r²SCAN at one other k-point lined up the sheet and the film's middle by the potentials at their atoms. The insulator's edges are medians over 6 cells of the glass alone, which PET-MAD quenched and r²SCAN relaxed. They are from PBE0 with 1/ε∞ of exact exchange, in one snapshot of PET-MAD's zero-point and 300 K vibrations. The sheet is cut from the 2H crystal, as r²SCAN+rVV10 relaxes that. Its edges are the free sheet's in HSE06, each moved as spin–orbit coupling moves r²SCAN's. The code is our DFT code, but for the crystal, the spin–orbit shifts and the glass's ε∞, which are VASP's.", "check_against_measurements": {"summary": "This method failed its check, against 20 barriers for holes by photoemission on MoS₂ and WS₂ of one or more layers. A change of insulator was 1.31 eV off (root mean square), where 0.5 was allowed and predicting no change gives 1.28. The values were 1.0 eV off, and the worst, one each of TiO₂ and ZnO, 2.5 eV. Three changes of channel on silica were 0.95 eV off, against 0.57. Six conduction edges by internal photoemission were from 0.4 eV too low to 1.4 eV too high. These figures are from before hydrogen was tethered to the anions in the melt. The channel's gap, which the barrier for electrons subtracts, is unchecked, as are the density, the permittivity and the bonds.", "properties": {}}, "caveats": ["The barriers rest on the dipoles of the film's faces, which the potential and the assumed amount of hydrogen set, and the standard errors leave that out. The potential feels no long-range field, and nothing keeps a film unpolarised. So a stack's barriers are for the film's middle, between faces whose own can differ by 2 eV. An insulator that is grown on a sheet may meet it quite differently, and its screening of the sheet's gap isn't included.", "A stack has a gap if r²SCAN gives it over 0.3 eV at its one k-point. The others are averaged in, and the mean is unsound if they are the majority.", "By our own rule, a cell is partly crystallised if its cations' strongest Bragg peak is over half a perfect crystal's. Glassy ones have 0.15 to 0.4 of it, and some lie between.", "The hybrid's gaps of these glasses can miss those of real films by about 2 eV either way. Silica's is 9.9 eV against a measured 8.9 (Afanas'ev and Stesmans, 2000).", "The quick quench leaves defects in some films, such as molecules of water, or silicon with under four anions."], "against_photoemission": "In this design's mean, the barrier for holes is 1.17 eV below one group's measured value. In this design's estimate for four sheets, against channels of more than one layer, the barrier for holes is 0.57 eV above one group's measured value. Those two groups' measurements conflict by about 1.7 eV, once the calculated change with thickness is allowed for.", "this_stack": {"electron_barrier_ev": 1.729, "hole_barrier_ev": 1.63, "r2scan_gap_at_one_k_point_ev": 2.101}, "mean_of_all_stacks": {"electron_barrier_ev": 1.768, "hole_barrier_ev": 1.591, "percent_with_a_gap": 100.0}, "partly_crystallised": false, "strongest_bragg_peak_of_the_cations": 0.308, "closest_pair_across_without_hydrogen": {"atoms": "S–O", "angstrom": 2.73}, "hydrogens_on_no_anion": 0, "quench_ps": 13.8, "structure_from_learned_potential": {"lattice_angstrom": [[11.0, 0.0, 0.0], [-5.5, 9.526, 0.0], [0.0, 0.0, 23.946]], "sites_fractional": [["Mo", 0.163, 0.6606, 0.0521], ["S", 0.8288, 0.3271, 0.9871], ["S", 0.8314, 0.3283, 0.1168], ["Mo", 0.3275, 0.9918, 0.054], ["S", 0.997, 0.6615, 0.987], ["S", 0.9966, 0.6613, 0.1171], ["Mo", 0.1647, 0.1614, 0.0515], ["S", 0.8304, 0.8273, 0.9863], ["S", 0.8292, 0.828, 0.1166], ["Mo", 0.3299, 0.4946, 0.0516], ["S", 0.9977, 0.1616, 0.9864], ["S", 0.998, 0.163, 0.1148], ["Mo", 0.4963, 0.8273, 0.0521], ["S", 0.164, 0.4955, 0.9866], ["S", 0.1632, 0.4942, 0.1164], ["Mo", 0.4958, 0.3275, 0.0527], ["S", 0.1633, 0.9928, 0.9879], ["S", 0.1607, 0.9944, 0.1177], ["Mo", 0.6633, 0.6617, 0.0515], ["S", 0.3315, 0.3285, 0.987], ["S", 0.3295, 0.3287, 0.117], ["Mo", 0.8293, 0.9937, 0.0511], ["S", 0.4964, 0.6617, 0.9866], ["S", 0.4965, 0.661, 0.1166], ["Mo", 0.6634, 0.16, 0.0528], ["S", 0.3295, 0.8283, 0.988], ["S", 0.3296, 0.8254, 0.1179], ["Mo", 0.8308, 0.4946, 0.052], ["S", 0.493, 0.1569, 0.9904], ["S", 0.4968, 0.1611, 0.1183], ["Mo", 0.9958, 0.8272, 0.0522], ["S", 0.6629, 0.4934, 0.9875], ["S", 0.6642, 0.4958, 0.1169], ["Mo", 0.9973, 0.3292, 0.0511], ["S", 0.6618, 0.9942, 0.9869], ["S", 0.6636, 0.9934, 0.117], ["O", 0.6931, 0.8422, 0.8348], ["Zr", 0.3669, 0.8725, 0.7562], ["O", 0.4999, 0.1611, 0.3689], ["Zr", 0.2209, 0.3477, 0.3464], ["O", 0.6034, 0.4741, 0.652], ["Zr", 0.645, 0.4349, 0.8365], ["Zr", 0.7707, 0.8353, 0.6886], ["O", 0.3138, 0.7891, 0.4368], ["O", 0.2232, 0.0916, 0.596], ["O", 0.5168, 0.1362, 0.4873], ["Zr", 0.3296, 0.0791, 0.6698], ["O", 0.9283, 0.9025, 0.4199], ["O", 0.1956, 0.9793, 0.39], ["O", 0.5871, 0.0137, 0.752], ["O", 0.408, 0.6367, 0.3254], ["O", 0.2892, 0.2451, 0.6893], ["O", 0.1939, 0.8365, 0.8083], ["Zr", 0.6017, 0.0734, 0.6533], ["Zr", 0.2096, 0.4604, 0.6053], ["O", 0.0611, 0.5348, 0.4911], ["Zr", 0.8696, 0.5315, 0.4571], ["O", 0.0126, 0.8948, 0.8482], ["O", 0.5414, 0.2148, 0.6863], ["Zr", 0.0513, 0.6621, 0.6573], ["O", 0.2479, 0.4189, 0.5266], ["O", 0.8454, 0.3396, 0.4243], ["Zr", 0.0329, 0.911, 0.5962], ["Zr", 0.1086, 0.383, 0.4651], ["Zr", 0.92, 0.3941, 0.3417], ["Zr", 0.5292, 0.665, 0.8094], ["Zr", 0.1191, 0.0565, 0.4513], ["O", 0.8665, 0.0312, 0.2283], ["O", 0.9516, 0.0136, 0.6435], ["Zr", 0.8886, 0.9574, 0.8112], ["O", 0.6781, 0.9222, 0.3187], ["Zr", 0.6473, 0.0889, 0.3458], ["O", 0.4259, 0.581, 0.6239], ["O", 0.8737, 0.8246, 0.3168], ["O", 0.584, 0.6859, 0.7248], ["O", 0.8096, 0.7463, 0.6184], ["O", 0.0524, 0.7475, 0.5714], ["O", 0.5929, 0.2691, 0.887], ["O", 0.3786, 0.7807, 0.5463], ["O", 0.0358, 0.7286, 0.4455], ["Zr", 0.3903, 0.1669, 0.5406], ["Zr", 0.1915, 0.5185, 0.7652], ["Zr", 0.1884, 0.7389, 0.5157], ["Zr", 0.2728, 0.6828, 0.3643], ["O", 0.2005, 0.6724, 0.7162], ["O", 0.7813, 0.2389, 0.6874], ["O", 0.719, 0.3022, 0.3116], ["O", 0.1196, 0.8744, 0.6689], ["Zr", 0.5859, 0.3704, 0.352], ["O", 0.8661, 0.1339, 0.8431], ["O", 0.0377, 0.2634, 0.6179], ["O", 0.8644, 0.1845, 0.3393], ["Zr", 0.5315, 0.7608, 0.5752], ["O", 0.2464, 0.9647, 0.4963], ["O", 0.0996, 0.2168, 0.4148], ["Zr", 0.7826, 0.18, 0.7681], ["Zr", 0.7689, 0.8033, 0.4781], ["Zr", 0.98, 0.704, 0.7997], ["O", 0.1357, 0.723, 0.328], ["O", 0.9839, 0.989, 0.525], ["O", 0.6537, 0.9071, 0.6384], ["O", 0.7387, 0.332, 0.7849], ["O", 0.5835, 0.4425, 0.7563], ["Zr", 0.4396, 0.4643, 0.6996], ["Zr", 0.0754, 0.2039, 0.7033], ["Zr", 0.0106, 0.7857, 0.3671], ["O", 0.1149, 0.478, 0.3855], ["O", 0.4612, 0.0924, 0.5996], ["O", 0.6354, 0.7148, 0.4127], ["O", 0.3941, 0.9203, 0.675], ["Zr", 0.7168, 0.4006, 0.7036], ["O", 0.7149, 0.9122, 0.529], ["O", 0.8484, 0.0312, 0.7346], ["O", 0.8335, 0.5906, 0.8522], ["O", 0.3414, 0.0531, 0.7553], ["O", 0.1113, 0.1664, 0.3061], ["O", 0.1451, 0.5934, 0.602], ["O", 0.9223, 0.5879, 0.7282], ["O", 0.7627, 0.3942, 0.5218], ["Zr", 0.6169, 0.72, 0.3335], ["O", 0.9313, 0.2171, 0.5046], ["O", 0.4015, 0.3536, 0.3365], ["O", 0.6333, 0.049, 0.4242], ["O", 0.4188, 0.9109, 0.3398], ["O", 0.2199, 0.4292, 0.689], ["O", 0.3152, 0.2297, 0.4716], ["Zr", 0.7278, 0.2051, 0.4926], ["O", 0.1011, 0.1101, 0.7757], ["O", 0.6105, 0.4419, 0.4292], ["O", 0.3217, 0.1516, 0.879], ["O", 0.3166, 0.4691, 0.4237], ["O", 0.5655, 0.6404, 0.5197], ["Zr", 0.8793, 0.094, 0.5748], ["O", 0.866, 0.5545, 0.3684], ["O", 0.5459, 0.5343, 0.8612], ["Zr", 0.2112, 0.0357, 0.8176], ["O", 0.6511, 0.5602, 0.2992], ["O", 0.8468, 0.5014, 0.6298], ["O", 0.805, 0.6512, 0.5059], ["O", 0.3506, 0.4769, 0.7765], ["O", 0.3729, 0.7147, 0.8029], ["O", 0.0954, 0.4162, 0.2888], ["O", 0.8743, 0.804, 0.7536], ["O", 0.5127, 0.3802, 0.5469], ["O", 0.0159, 0.3139, 0.7555], ["Zr", 0.4546, 0.4543, 0.4746], ["Zr", 0.3871, 0.003, 0.426], ["O", 0.066, 0.5529, 0.8239], ["Zr", 0.9097, 0.0286, 0.3062], ["O", 0.7216, 0.1384, 0.5752], ["Zr", 0.7159, 0.5285, 0.5796], ["H", 0.0815, 0.3804, 0.2511], ["H", 0.9298, 0.0731, 0.1972], ["H", 0.7492, 0.6088, 0.2888], ["H", 0.3644, 0.9344, 0.315], ["H", 0.9507, 0.2176, 0.8542], ["H", 0.1084, 0.5876, 0.8599], ["H", 0.6356, 0.2117, 0.8876], ["H", 0.4211, 0.1874, 0.8885]]}, "structure_after_r2scan": {"lattice_angstrom": [[11.0, 0.0, 0.0], [-5.5, 9.526, 0.0], [0.0, 0.0, 23.946]], "sites_fractional": [["Mo", 0.1558, 0.6427, 0.0493], ["S", 0.8215, 0.3089, 0.9836], ["S", 0.8241, 0.3102, 0.1142], ["Mo", 0.321, 0.9745, 0.051], ["S", 0.9898, 0.6433, 0.9837], ["S", 0.9887, 0.6428, 0.1142], ["Mo", 0.158, 0.1434, 0.0483], ["S", 0.8225, 0.8089, 0.9829], ["S", 0.8221, 0.8101, 0.1139], ["Mo", 0.323, 0.4764, 0.049], ["S", 0.9905, 0.1429, 0.9828], ["S", 0.9911, 0.1442, 0.1116], ["Mo", 0.4893, 0.8099, 0.0494], ["S", 0.1571, 0.4776, 0.9833], ["S", 0.1554, 0.4753, 0.1141], ["Mo", 0.4893, 0.3095, 0.0496], ["S", 0.1568, 0.9749, 0.9842], ["S", 0.1538, 0.9763, 0.1148], ["Mo", 0.6561, 0.6433, 0.0487], ["S", 0.3247, 0.3112, 0.9836], ["S", 0.3225, 0.3097, 0.1143], ["Mo", 0.8222, 0.9756, 0.0481], ["S", 0.4893, 0.644, 0.9837], ["S", 0.4896, 0.6428, 0.1143], ["Mo", 0.6561, 0.1423, 0.0498], ["S", 0.3223, 0.8102, 0.9845], ["S", 0.3222, 0.8076, 0.1153], ["Mo", 0.8226, 0.4761, 0.0488], ["S", 0.486, 0.1386, 0.9868], ["S", 0.4897, 0.143, 0.1156], ["Mo", 0.9886, 0.8095, 0.049], ["S", 0.6555, 0.476, 0.9841], ["S", 0.6567, 0.4771, 0.1143], ["Mo", 0.9897, 0.3105, 0.048], ["S", 0.6549, 0.9762, 0.9836], ["S", 0.6572, 0.9758, 0.1144], ["O", 0.6943, 0.8451, 0.8368], ["Zr", 0.3682, 0.8762, 0.757], ["O", 0.504, 0.1706, 0.3705], ["Zr", 0.2265, 0.3586, 0.3463], ["O", 0.6051, 0.4799, 0.6531], ["Zr", 0.6428, 0.4339, 0.8378], ["Zr", 0.7708, 0.84, 0.6903], ["O", 0.3182, 0.7977, 0.4373], ["O", 0.2249, 0.0948, 0.5974], ["O", 0.5182, 0.1402, 0.4878], ["Zr", 0.3316, 0.0835, 0.6707], ["O", 0.9299, 0.9014, 0.4224], ["O", 0.1967, 0.986, 0.3908], ["O", 0.5871, 0.0179, 0.7539], ["O", 0.4036, 0.6383, 0.3269], ["O", 0.291, 0.2494, 0.6905], ["O", 0.1945, 0.8405, 0.8095], ["Zr", 0.6035, 0.0783, 0.654], ["Zr", 0.2129, 0.4654, 0.6063], ["O", 0.0634, 0.5392, 0.4927], ["Zr", 0.8732, 0.5375, 0.4583], ["O", 0.0139, 0.8992, 0.85], ["O", 0.5431, 0.219, 0.6873], ["Zr", 0.0519, 0.666, 0.6582], ["O", 0.2497, 0.4235, 0.5271], ["O", 0.8484, 0.3456, 0.4249], ["Zr", 0.033, 0.9147, 0.5978], ["Zr", 0.1105, 0.3886, 0.4656], ["Zr", 0.9226, 0.4014, 0.342], ["Zr", 0.5284, 0.6683, 0.8116], ["Zr", 0.1187, 0.0634, 0.452], ["O", 0.8697, 0.0383, 0.2276], ["O", 0.9531, 0.0182, 0.645], ["Zr", 0.8888, 0.9606, 0.8131], ["O", 0.682, 0.9289, 0.32], ["Zr", 0.6496, 0.0967, 0.3465], ["O", 0.4275, 0.5861, 0.6253], ["O", 0.8869, 0.8389, 0.3169], ["O", 0.5859, 0.69, 0.7272], ["O", 0.811, 0.7521, 0.6192], ["O", 0.055, 0.7525, 0.5723], ["O", 0.6042, 0.2694, 0.8881], ["O", 0.3786, 0.7829, 0.5471], ["O", 0.041, 0.7319, 0.4459], ["Zr", 0.3903, 0.1691, 0.5416], ["Zr", 0.192, 0.5224, 0.7661], ["Zr", 0.1902, 0.7452, 0.5162], ["Zr", 0.2719, 0.6904, 0.3652], ["O", 0.2024, 0.6773, 0.7171], ["O", 0.7835, 0.2425, 0.6882], ["O", 0.722, 0.311, 0.3126], ["O", 0.1192, 0.8776, 0.6699], ["Zr", 0.5907, 0.3805, 0.3527], ["O", 0.8662, 0.1374, 0.8442], ["O", 0.0416, 0.2681, 0.619], ["O", 0.8671, 0.193, 0.3385], ["Zr", 0.5331, 0.7658, 0.5767], ["O", 0.2477, 0.969, 0.497], ["O", 0.099, 0.2209, 0.415], ["Zr", 0.7832, 0.1836, 0.7689], ["Zr", 0.7675, 0.8058, 0.4791], ["Zr", 0.9793, 0.707, 0.8009], ["O", 0.1356, 0.7278, 0.3278], ["O", 0.988, 0.9986, 0.5267], ["O", 0.6514, 0.9088, 0.6406], ["O", 0.7399, 0.336, 0.7853], ["O", 0.5834, 0.4444, 0.7574], ["Zr", 0.4416, 0.469, 0.701], ["Zr", 0.0783, 0.2076, 0.7046], ["Zr", 0.0127, 0.7922, 0.3678], ["O", 0.1175, 0.486, 0.3865], ["O", 0.4644, 0.099, 0.6005], ["O", 0.6347, 0.7232, 0.4132], ["O", 0.3959, 0.9255, 0.6756], ["Zr", 0.7184, 0.4053, 0.7045], ["O", 0.7169, 0.9157, 0.531], ["O", 0.8474, 0.0332, 0.7362], ["O", 0.8308, 0.5916, 0.852], ["O", 0.3405, 0.0552, 0.7558], ["O", 0.115, 0.1767, 0.3065], ["O", 0.1455, 0.5957, 0.6041], ["O", 0.9233, 0.5909, 0.7291], ["O", 0.7628, 0.3982, 0.5222], ["Zr", 0.6123, 0.7257, 0.3342], ["O", 0.9336, 0.2238, 0.5054], ["O", 0.4074, 0.3656, 0.3355], ["O", 0.64, 0.057, 0.4245], ["O", 0.4212, 0.9188, 0.3402], ["O", 0.2213, 0.4332, 0.6902], ["O", 0.3164, 0.2327, 0.4723], ["Zr", 0.7293, 0.2098, 0.4933], ["O", 0.1021, 0.1128, 0.7768], ["O", 0.6088, 0.4483, 0.4303], ["O", 0.3348, 0.159, 0.8777], ["O", 0.3162, 0.4701, 0.4244], ["O", 0.5676, 0.6441, 0.5213], ["Zr", 0.8851, 0.1016, 0.5753], ["O", 0.8654, 0.5613, 0.3699], ["O", 0.5459, 0.5359, 0.8622], ["Zr", 0.2126, 0.0389, 0.8188], ["O", 0.6576, 0.574, 0.3014], ["O", 0.8472, 0.5056, 0.6303], ["O", 0.8088, 0.6572, 0.5068], ["O", 0.3521, 0.4819, 0.7778], ["O", 0.3719, 0.7182, 0.8045], ["O", 0.0985, 0.4257, 0.2894], ["O", 0.8757, 0.8078, 0.755], ["O", 0.5125, 0.3829, 0.548], ["O", 0.0173, 0.3166, 0.7567], ["Zr", 0.4533, 0.4571, 0.4767], ["Zr", 0.3878, 0.0105, 0.4263], ["O", 0.0684, 0.5588, 0.8251], ["Zr", 0.914, 0.0378, 0.3056], ["O", 0.7231, 0.1407, 0.5757], ["Zr", 0.7162, 0.5328, 0.5805], ["H", 0.0845, 0.3907, 0.2516], ["H", 0.9315, 0.0853, 0.1964], ["H", 0.7557, 0.625, 0.2908], ["H", 0.3679, 0.9423, 0.3146], ["H", 0.9507, 0.221, 0.8557], ["H", 0.1232, 0.6055, 0.8579], ["H", 0.6548, 0.2192, 0.8881], ["H", 0.432, 0.1844, 0.8873]]}, "definitions": "The barrier for holes is the channel's valence edge less the insulator's, and that for electrons is the insulator's conduction edge less the channel's. By our own rule, the glass's valence edge passes over one filled level for every 20 anions, which in oxides usually puts it 0.2 to 0.7 eV under the highest, and with nitrogen can put it further. Its conduction edge passes over up to as many empty levels that are spread over fewer than ten atoms.", "run_times": ["r²SCAN and HSE06 on the channel in our DFT code, 2 runs (3 to 12 atoms): 8 to 30 s each on 16 vCPUs (AMD EPYC, Intel Xeon).", "melt, quench and vibrations of the glass with PET-MAD, 6 runs (99 atoms): 888 to 1,535 s each on 4 vCPUs (AMD EPYC, Intel Xeon).", "r²SCAN relaxation of the glass in our DFT code, 6 runs (99 atoms): 70 to 394 s each on 16 vCPUs (AMD EPYC, Intel Xeon).", "levels of the glass in our DFT code, once with HSE06 and twice with dielectric-dependent PBE0, 6 runs (99 atoms): 195 to 486 s each on 16 vCPUs (AMD EPYC, Intel Xeon).", "melt and quench of the film with PET-MAD, 16 runs (123 atoms): 1,994 to 2,267 s each on 4 vCPUs (AMD EPYC).", "relaxation of the sheet on the film with PET-MAD and D3, 16 runs (159 atoms): 341 to 618 s each on 4 vCPUs (AMD EPYC).", "r²SCAN+rVV10 relaxation of the stack in our DFT code, 16 runs (159 atoms): 67 to 252 s each on 16 vCPUs (AMD EPYC, Intel Xeon)."]}